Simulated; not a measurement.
{"formula": "Mg2ZrIn", "space_group": "P4/mmm", "property": "electric field gradients and quadrupole couplings", "method": {"name": "r²SCAN", "program": "dft", "known_error": "In our tests on 74 crystals, 83 quadrupole couplings of various elements lay typically 10% from the measured ones, and within 25% four times in five, though small ones can be far off."}, "notes": ["The gradients are for atoms at rest. Vzz is the tensor's principal value of largest size. A coupling is the size of eQVzz/h, for the isotope's tabulated quadrupole moment Q (Stone, IAEA, INDC(NDS)-0833, 2021).", "Spin–orbit coupling is left out, which can move the gradients at and beside In. In our tests it moved some heavy elements' by next to nothing, and Bi's in Bi₂Se₃ by over half."], "caution": "Some of these results are doubtful; see the notes after them.", "structure": {"cell": {"a": 4.352, "c": 4.523}, "sites": [["Mg", "2e", 0, 0.5, 0.5], ["Zr", "1a", 0, 0, 0], ["In", "1c", 0.5, 0.5, 0]], "relaxed_in": "r²SCAN", "starting_structure": "a calculated one from the Alexandria database"}, "values": {"sites": {"Mg": {"Vzz_1e21_V_per_m2": 1.53, "asymmetry": 0.52, "isotope": "25Mg", "quadrupole_coupling_size_MHz": 7.35, "highest_NQR_line_MHz": 2.1}, "Zr": {"Vzz_1e21_V_per_m2": 1.27, "asymmetry": 0.0, "isotope": "91Zr", "quadrupole_coupling_size_MHz": 5.4, "highest_NQR_line_MHz": 1.62}, "In": {"Vzz_1e21_V_per_m2": 13.1, "asymmetry": 0.0, "Vzz_axis": "along c", "isotope": "115In", "quadrupole_coupling_size_MHz": 244, "highest_NQR_line_MHz": 40.7}}}, "ground_state": {"method": "r²SCAN", "program": "dft", "energy_above_hull_meV_per_atom": 0, "magnetic_order": "none"}, "notes_on_the_results": {"notes": ["By Löwdin's projections, In's p orbital along the axis of Vzz holds 1.02 electrons, and the two across it 1.07 each on average. These counts move charge from anions to cations, so they compare only between sites with like neighbours, and to about 0.03 electron. In our tests an imbalance of under 0.2 electron followed the gradient poorly.", "At Mg and Zr, a coarser mesh of k-points may change the gradient by up to a quarter, or by 0.04 × 10²¹ V/m² where it is small."]}, "run_times": {"this_property": ["r²SCAN single point with electric field gradients (4 atoms, 11,492 k-points): 12 s on 16 vCPUs (AMD EPYC).", "r²SCAN single point with electric field gradients (4 atoms, 4,394 k-points): 18 s on 4 vCPUs (AMD EPYC).", "r²SCAN single point (4 atoms, 2,420 k-points): 19 s on 4 vCPUs (AMD EPYC).", "Together these used 5.7 vCPU-minutes."]}}